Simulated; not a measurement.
{"formula": "Ca2Ag3AsO6", "space_group": "C2/m", "property": "electric field gradients and quadrupole couplings", "method": {"name": "r²SCAN", "program": "dft", "known_error": "In our tests on 74 crystals, 83 quadrupole couplings of various elements lay typically 10% from the measured ones, and within 25% four times in five, though small ones can be far off."}, "notes": ["The gradients are for atoms at rest. Vzz is the tensor's principal value of largest size. A coupling is the size of eQVzz/h, for the isotope's tabulated quadrupole moment Q (Stone, IAEA, INDC(NDS)-0833, 2021). A site's number counts its element's sites in the structure's order.", "The remaining notes are on the crystal's structure and ground state.", "r²SCAN puts Cu's and Ag's filled d levels too high, so such a compound's gap is typically 0.8 to 1.5 eV too narrow, and can close."], "caution": "Some of these results are doubtful; see the notes after them.", "structure": {"cell": {"a": 5.698, "b": 9.957, "c": 6.441, "beta": 108.19}, "sites": [["Ag", "2a", 0, 0, 0], ["Ag", "4g", 0, 0.3586, 0], ["Ca", "4h", 0, 0.1669, 0.5], ["As", "2d", 0, 0.5, 0.5], ["O", "4i", 0.1678, 0, 0.3358], ["O", "8j", 0.078, 0.3629, 0.336]], "relaxed_in": "r²SCAN", "starting_structure": "a calculated one from the Alexandria database"}, "values": {"sites": {"Ag1": {"Vzz_1e21_V_per_m2": -19.4, "asymmetry": 0.03}, "Ag2": {"Vzz_1e21_V_per_m2": -19.7, "asymmetry": 0.05}, "Ca": {"Vzz_1e21_V_per_m2": 4.57, "asymmetry": 0.01, "isotope": "43Ca", "quadrupole_coupling_size_MHz": 4.51, "highest_NQR_line_MHz": 0.967}, "As": {"Vzz_1e21_V_per_m2": -0.29, "asymmetry": 0.81, "Vzz_axis": "towards a neighbouring O", "isotope": "75As", "quadrupole_coupling_size_MHz": 2.18, "highest_NQR_line_MHz": 1.21}, "O1": {"Vzz_1e21_V_per_m2": 11.7, "asymmetry": 0.47, "isotope": "17O", "quadrupole_coupling_size_MHz": 7.27, "highest_NQR_line_MHz": 2.1}, "O2": {"Vzz_1e21_V_per_m2": 11.5, "asymmetry": 0.5, "isotope": "17O", "quadrupole_coupling_size_MHz": 7.1, "highest_NQR_line_MHz": 2.04}}}, "ground_state": {"method": "r²SCAN", "program": "dft", "energy_above_hull_meV_per_atom": 62, "magnetic_order": "none"}, "notes_on_the_results": {"notes": ["By Löwdin's projections, As's p orbital along the axis of Vzz holds 0.66 electrons, and the two across it 0.66 each on average. These counts move charge from anions to cations, so they compare only between sites with like neighbours, and to about 0.03 electron. In our tests an imbalance of under 0.2 electron followed the gradient poorly.", "Where the asymmetry is near 1, Vzz's sign and axis say little."]}, "run_times": {"this_property": ["r²SCAN single point with electric field gradients (12 atoms, 240 k-points): 19 s on 4 vCPUs (AMD EPYC).", "r²SCAN single point (12 atoms, 240 k-points): 25 s on 4 vCPUs (AMD EPYC).", "Together these used 2.9 vCPU-minutes."]}}